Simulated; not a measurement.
{"material": "amorphous SiO₂/largely crystalline HfO₂ with an oxide layer of 75% Sn and 25% Mo", "family": "dipole layers between amorphous silica and largely crystalline hafnia", "design": {"dopant": "Sn", "codopant": "Mo", "share": 25}, "added_cations_1e14_per_cm2": {"Mo": 1.81, "Sn": 5.44}, "method": "Learned potentials made this structure. NEP89 quenched the two films, and PET-MAD relaxed them, and then, with every mass set to 25 u, melted the middle of the stack at 5000 K, held it at 3200 K for 4.5 ps, cooled it to 1400 K in 9 ps and then to 100 K, and relaxed it. r²SCAN at 500 eV (PAW, Γ point, dipole correction) then relaxed it for up to 12 steps, towards 0.12 eV/Å. Atoms tagged 0 stayed where the potentials put them, and those tagged 2 moved as one body. The undoped stacks' and crystalline oxides' values were calculated beforehand in the DFT code, with the same PAW files. A threshold shift is the vacuum step of a blank, which is the same stack with a layer of HfO₂, less this stack's.", "check_against_measurements": "This method missed its check: for six elements, differences between mean shifts were 0.32 V off, where 0.25 was allowed and predicting no change gives 0.44. That supports a large change's direction, and not its size. The other quantities are unchecked. No measured shift was compared for Mo. No measured shift was compared for Sn.", "limits": "There is no silicon channel, gate metal or fixed charge, and the layer was put at the interface by hand. The potentials have no explicit long-range electrostatics. PET-MAD's energies favour large dipoles more than r²SCAN's do, so it probably exaggerates differences between layers. The slab's free faces can set its gap. The melt's height is fixed by an assumed volume for each oxide, which the added thickness mostly repeats.", "note": "This is one small glass. Its step scatters from glass to glass by 0.6 to 1.2 V, depending on the layer, so only the mean of many is a prediction. A state's shares are as the DFT code divides it among the atoms, and another division would give other shares.", "zero_of_the_shifts": "The blank only adds HfO₂ to HfO₂, which should shift nothing, yet its vacuum step lies 0.26 ± 0.05 V from that of the stack with no layer, for an unknown cause. So the zero of these shifts is unsure by about that much, and those from the blank were mostly more negative than the measured ones. This layer's mean shift is negative from the blank and positive from the stack with no layer, so the calculation doesn't show which way it moves a threshold.", "threshold_shift_of_all_cells_V": {"mean": -0.128, "standard_error": 0.074, "cells": 120, "mean_from_the_stack_with_no_layer": 0.146}, "r2SCAN": {"vacuum_step_hafnia_less_silica_eV": -1.589, "slab_gap_eV": 2.417, "highest_filled_state_shares": {"O": 0.96, "Si": 0.01, "Hf": 0.01, "Sn": 0.01, "Mo": 0.0}, "lowest_empty_state_shares": {"O": 0.46, "Si": 0.02, "Hf": 0.02, "Sn": 0.14, "Mo": 0.37}, "threshold_shift_V": -0.307, "largest_force_left_eV_per_angstrom": 0.235, "dopants": {"Mo": {"effective_coordination_number": 4.36, "oxygen_bond_angstrom": 1.816, "share_of_its_oxygens_on_Si": 0.2, "share_of_its_oxygens_on_Hf": 0.4}, "Sn": {"effective_coordination_number": 5.27, "oxygen_bond_angstrom": 2.054, "share_of_its_oxygens_on_Si": 0.29, "share_of_its_oxygens_on_Hf": 0.42}}, "Si_O_Si_bridges": 44, "oxygens_on_one_Si": 8, "O_O_bonds": 0}, "structure_from_the_learned_potentials": {"cell_angstrom": [10.5, 10.5, 30.0], "elements": "O O O O Si Si O Si Si Si Si O O Si O O O O Si O O O Si O O O Si Si O Si Si Si Si O O O O Si O O O Si O Si O O O O Si O O O O O O Si Si O Si O O O O O Si O O O O Si O O Hf O O O O O O O O O O O O O O Hf O Hf O Hf O O Hf O O O O O Hf Hf O Hf O O O O O Hf O Hf Hf Hf O Hf O Hf O Hf O O O O O O Hf Hf Hf O Hf O O O Hf Hf Hf O O O O Hf Hf O Sn O O O Sn O O O O O O O O O O Sn Mo O O Sn Mo O Sn O O Sn", "tags": "11100110101111110100100100100100010101110111101110000011010011101010010111211112112221122211221212112121222222211222121212121112221211212112111211111111111111111111111111", "positions_angstrom": [[1.692, 2.729, 10.254], [6.952, 7.093, 13.976], [8.63, 6.91, 11.93], [1.158, 9.436, 7.522], [10.282, 9.322, 8.329], [7.136, 6.445, 12.512], [0.898, 7.603, 11.777], [3.871, 9.848, 6.837], [9.912, 7.764, 12.504], [7.702, 5.45, 6.788], [3.933, 0.196, 9.775], [3.517, 7.548, 10.706], [1.51, 4.933, 11.522], [0.5, 6.358, 14.991], [2.977, 6.537, 12.984], [8.495, 2.675, 12.783], [6.388, 6.367, 6.589], [10.341, 1.078, 11.014], [8.786, 3.986, 9.181], [4.925, 8.612, 6.667], [10.275, 4.469, 9.573], [4.45, 1.598, 9.158], [5.206, 7.167, 7.35], [7.807, 0.19, 10.897], [5.641, 7.363, 8.915], [8.546, 9.056, 5.749], [2.524, 7.774, 12.02], [4.771, 2.083, 7.645], [7.656, 3.997, 6.054], [1.302, 4.292, 10.057], [1.164, 9.407, 5.911], [3.706, 4.853, 8.245], [9.131, 0.048, 6.152], [4.618, 5.193, 9.627], [3.899, 6.18, 7.309], [7.94, 3.59, 10.422], [9.299, 10.493, 7.781], [7.366, 3.377, 11.892], [5.889, 3.984, 18.688], [1.402, 10.418, 14.825], [9.624, 7.906, 7.868], [9.371, 10.274, 11.068], [1.821, 1.317, 12.651], [6.433, 0.658, 11.724], [5.119, 10.425, 10.928], [0.422, 7.996, 5.502], [2.456, 0.283, 10.444], [5.956, 6.888, 11.454], [4.913, 6.724, 10.234], [3.931, 3.467, 7.413], [6.352, 2.299, 7.513], [4.395, 0.877, 6.602], [0.125, 0.099, 5.445], [2.744, 9.601, 5.652], [6.718, 0.428, 13.316], [1.428, 1.368, 11.076], [9.46, 7.758, 6.232], [9.558, 9.352, 12.397], [7.792, 2.586, 6.859], [8.871, 6.288, 6.012], [6.981, 4.829, 12.485], [6.145, 2.29, 11.63], [2.428, 9.245, 17.245], [8.246, 1.367, 5.869], [2.403, 0.105, 13.58], [8.867, 2.793, 8.07], [8.41, 7.428, 18.999], [2.251, 5.004, 8.944], [7.91, 5.144, 8.394], [2.24, 5.089, 12.956], [3.472, 9.816, 8.424], [10.095, 9.357, 9.913], [1.792, 2.239, 19.104], [0.372, 5.666, 20.66], [1.418, 9.225, 24.552], [3.245, 7.546, 18.862], [6.971, 2.128, 17.003], [8.467, 3.902, 18.806], [5.626, 5.641, 20.66], [6.66, 5.727, 24.555], [3.135, 9.247, 20.874], [1.918, 1.516, 16.92], [1.732, 7.475, 22.735], [9.476, 9.23, 24.503], [9.472, 5.734, 24.51], [5.661, 2.191, 20.527], [3.245, 0.613, 18.922], [5.513, 0.478, 24.124], [4.263, 3.985, 22.542], [8.105, 5.731, 23.033], [5.675, 9.163, 20.515], [4.587, 7.43, 20.399], [4.262, 0.478, 22.537], [6.988, 3.98, 22.739], [7.119, 5.736, 19.193], [6.987, 0.479, 22.739], [3.1, 5.779, 20.849], [4.218, 5.737, 24.5], [5.889, 7.314, 18.807], [0.752, 7.493, 18.955], [5.517, 3.979, 24.127], [4.59, 0.435, 20.428], [6.987, 7.479, 22.742], [4.512, 3.908, 20.375], [1.736, 0.478, 22.735], [9.515, 0.479, 22.549], [9.474, 2.229, 24.504], [6.661, 9.229, 24.555], [1.733, 3.981, 22.73], [2.85, 9.227, 23.019], [4.22, 9.23, 24.492], [9.694, 0.434, 20.446], [1.802, 9.231, 19.332], [0.27, 0.477, 24.13], [9.514, 3.981, 22.55], [5.512, 7.478, 24.128], [7.523, 5.572, 17.1], [0.271, 3.978, 24.131], [10.314, 5.776, 16.309], [0.268, 7.476, 24.134], [0.371, 9.194, 20.797], [1.417, 5.724, 24.553], [8.372, 9.218, 20.878], [1.417, 2.231, 24.546], [1.701, 7.431, 15.393], [3.101, 2.192, 20.879], [7.1, 2.02, 19.012], [2.853, 5.729, 23.022], [8.103, 9.229, 23.031], [4.22, 2.23, 24.491], [9.74, 3.968, 20.437], [6.661, 2.229, 24.551], [5.813, 0.375, 18.701], [4.286, 2.732, 16.337], [8.105, 2.229, 23.03], [9.767, 7.484, 20.448], [2.852, 2.23, 23.017], [8.298, 3.665, 15.465], [0.398, 2.332, 20.579], [9.515, 7.476, 22.549], [8.341, 5.647, 20.881], [1.858, 5.706, 19.206], [7.109, 9.102, 18.862], [4.262, 7.477, 22.539], [3.836, 0.682, 16.898], [5.275, 5.46, 15.78], [3.774, 0.763, 14.218], [0.529, 4.114, 18.605], [4.186, 2.692, 14.347], [7.052, 8.683, 16.866], [10.062, 7.271, 14.045], [8.354, 0.377, 18.924], [10.236, 9.836, 16.979], [3.286, 3.88, 13.141], [2.602, 5.868, 17.214], [8.364, 2.223, 20.842], [9.416, 0.869, 14.872], [6.092, 3.023, 14.439], [2.718, 9.209, 12.795], [9.473, 4.129, 17.01], [2.944, 7.557, 16.744], [1.143, 5.115, 14.15], [4.476, 7.943, 16.01], [7.781, 1.891, 14.441], [0.22, 0.704, 16.143], [3.041, 3.924, 19.02], [6.508, 7.047, 15.921], [0.735, 0.433, 19.096], [10.052, 2.157, 17.078], [6.216, 3.886, 16.464]]}, "structure_after_r2SCAN": {"cell_angstrom": [10.5, 10.5, 30.0], "elements": "O O O O Si Si O Si Si Si Si O O Si O O O O Si O O O Si O O O Si Si O Si Si Si Si O O O O Si O O O Si O Si O O O O Si O O O O O O Si Si O Si O O O O O Si O O O O Si O O Hf O O O O O O O O O O O O O O Hf O Hf O Hf O O Hf O O O O O Hf Hf O Hf O O O O O Hf O Hf Hf Hf O Hf O Hf O Hf O O O O O O Hf Hf Hf O Hf O O O Hf Hf Hf O O O O Hf Hf O Sn O O O Sn O O O O O O O O O O Sn Mo O O Sn Mo O Sn O O Sn", "tags": "11100110101111110100100100100100010101110111101110000011010011101010010111211112112221122211221212112121222222211222121212121112221211212112111211111111111111111111111111", "positions_angstrom": [[1.644, 2.633, 10.338], [6.988, 6.824, 13.841], [8.595, 6.598, 11.732], [1.158, 9.436, 7.522], [10.282, 9.322, 8.329], [7.126, 6.163, 12.382], [0.851, 7.39, 11.687], [3.871, 9.848, 6.837], [9.842, 7.451, 12.37], [7.702, 5.45, 6.788], [3.987, 0.159, 9.726], [3.486, 7.342, 10.666], [1.491, 4.829, 11.502], [0.3, 5.994, 14.887], [2.91, 6.345, 12.992], [8.354, 2.322, 12.802], [6.388, 6.367, 6.589], [10.566, 0.826, 11.495], [8.786, 3.986, 9.181], [4.925, 8.612, 6.667], [10.306, 4.433, 9.504], [4.45, 1.598, 9.158], [5.206, 7.167, 7.35], [7.951, 0.086, 10.864], [5.641, 7.363, 8.915], [8.546, 9.056, 5.749], [2.47, 7.512, 11.944], [4.771, 2.083, 7.645], [7.656, 3.997, 6.054], [1.305, 4.219, 10.028], [1.164, 9.407, 5.911], [3.706, 4.853, 8.245], [9.131, 0.048, 6.152], [4.67, 5.107, 9.571], [3.899, 6.18, 7.309], [8.102, 3.52, 10.493], [9.299, 10.493, 7.781], [7.355, 3.136, 11.85], [5.519, 3.505, 18.343], [1.047, 10.076, 14.51], [9.624, 7.906, 7.868], [9.481, 10.13, 11.164], [2.296, 1.178, 12.786], [6.477, 0.453, 11.546], [5.223, 10.219, 10.72], [0.422, 7.996, 5.502], [2.568, 0.234, 10.509], [5.94, 6.696, 11.408], [4.92, 6.626, 10.182], [3.931, 3.467, 7.413], [6.352, 2.299, 7.513], [4.395, 0.877, 6.602], [0.125, 0.099, 5.445], [2.744, 9.601, 5.652], [6.516, 0.107, 13.132], [1.588, 1.284, 11.218], [9.46, 7.758, 6.232], [9.467, 9.03, 12.354], [7.792, 2.586, 6.859], [8.871, 6.288, 6.012], [6.906, 4.561, 12.465], [6.184, 2.069, 11.407], [2.512, 8.951, 16.96], [8.246, 1.367, 5.869], [2.362, -0.299, 13.626], [8.867, 2.793, 8.07], [8.01, 6.959, 18.713], [2.251, 5.004, 8.944], [7.91, 5.144, 8.394], [2.213, 4.881, 12.941], [3.472, 9.816, 8.424], [10.24, 9.409, 9.916], [1.34, 1.799, 18.835], [-0.002, 5.203, 20.329], [1.009, 8.735, 24.236], [2.849, 7.128, 18.557], [6.703, 1.637, 16.595], [8.081, 3.383, 18.497], [5.22, 5.156, 20.347], [6.252, 5.237, 24.238], [2.723, 8.764, 20.551], [1.609, 1.088, 16.658], [1.324, 6.984, 22.419], [9.067, 8.74, 24.186], [9.063, 5.244, 24.193], [5.261, 1.673, 20.128], [2.735, 0.188, 18.717], [5.104, -0.013, 23.807], [3.854, 3.494, 22.226], [7.696, 5.24, 22.716], [5.266, 8.776, 20.083], [4.185, 6.971, 20.101], [3.854, -0.013, 22.221], [6.58, 3.489, 22.423], [6.719, 5.257, 18.906], [6.578, -0.012, 22.422], [2.71, 5.33, 20.504], [3.81, 5.247, 24.184], [5.474, 6.819, 18.496], [0.383, 7.045, 18.623], [5.108, 3.488, 23.81], [4.135, -0.023, 20.138], [6.578, 6.989, 22.425], [4.104, 3.426, 20.068], [1.327, -0.013, 22.418], [9.106, -0.012, 22.232], [9.066, 1.738, 24.187], [6.253, 8.739, 24.238], [1.324, 3.491, 22.413], [2.442, 8.736, 22.702], [3.811, 8.74, 24.176], [9.236, -0.044, 20.143], [1.386, 8.807, 18.994], [-0.139, -0.014, 23.813], [9.105, 3.491, 22.233], [5.104, 6.988, 23.811], [7.193, 5.147, 16.86], [-0.138, 3.487, 23.814], [10.059, 5.339, 16.141], [-0.141, 6.986, 23.817], [-0.017, 8.729, 20.469], [1.008, 5.233, 24.237], [7.984, 8.732, 20.563], [1.009, 1.74, 24.23], [1.379, 7.169, 15.343], [2.704, 1.751, 20.59], [6.717, 1.592, 18.644], [2.444, 5.238, 22.705], [7.694, 8.739, 22.715], [3.811, 1.739, 24.175], [9.34, 3.51, 20.157], [6.252, 1.738, 24.234], [5.158, -0.008, 18.07], [3.984, 2.266, 16.177], [7.696, 1.738, 22.713], [9.404, 7.015, 20.142], [2.443, 1.74, 22.7], [7.993, 3.305, 15.247], [-0.018, 1.879, 20.317], [9.106, 6.985, 22.232], [7.949, 5.153, 20.562], [1.487, 5.26, 18.869], [6.737, 8.575, 18.529], [3.853, 6.987, 22.223], [3.522, 0.325, 16.811], [5.029, 5.016, 15.405], [3.623, 0.149, 14.619], [0.15, 3.666, 18.313], [3.833, 2.205, 14.181], [6.71, 8.236, 16.582], [9.91, 6.858, 13.875], [7.824, -0.114, 18.623], [10.117, 9.271, 16.725], [3.255, 3.678, 13.092], [2.441, 5.445, 16.915], [7.94, 1.736, 20.497], [9.015, 0.312, 14.787], [5.74, 2.563, 14.194], [2.701, 8.953, 12.698], [9.186, 3.673, 16.764], [2.801, 7.139, 16.49], [1.096, 4.805, 14.114], [4.249, 7.424, 15.586], [7.46, 1.467, 14.362], [-0.092, 0.228, 15.926], [2.644, 3.449, 18.715], [6.257, 6.583, 15.634], [0.263, -0.003, 18.806], [9.736, 1.688, 16.873], [5.931, 3.469, 16.162]]}, "run_times": ["melt and quench of 2 cells with the learned potential PET-MAD, 64 runs (170 atoms): 3,435 to 5,877 s each on 4 vCPUs (AMD EPYC, Intel Xeon).", "r²SCAN relaxation, 128 runs (170 atoms): 149 to 1,060 s each on 16 vCPUs (AMD EPYC, Intel Xeon).", "HSE06 single point, 3 runs (170 atoms): 478 to 799 s each on 16 vCPUs (AMD EPYC, Intel Xeon)."]}